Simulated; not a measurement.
{"material": "amorphous SiO₂/largely crystalline HfO₂ with an oxide layer of 50% Lu and 50% V", "family": "dipole layers between amorphous silica and largely crystalline hafnia", "design": {"dopant": "V", "codopant": "Lu", "share": 50}, "added_cations_1e14_per_cm2": {"Lu": 3.63, "V": 3.63}, "method": "Learned potentials made this structure. NEP89 quenched the two films, and PET-MAD relaxed them, and then, with every mass set to 25 u, melted the middle of the stack at 5000 K, held it at 3200 K for 4.5 ps, cooled it to 1400 K in 9 ps and then to 100 K, and relaxed it. r²SCAN at 500 eV (PAW, Γ point, dipole correction) then relaxed it for up to 12 steps, towards 0.12 eV/Å. Atoms tagged 0 stayed where the potentials put them, and those tagged 2 moved as one body. The undoped stacks' and crystalline oxides' values were calculated beforehand in the DFT code, with the same PAW files. A threshold shift is the vacuum step of a blank, which is the same stack with a layer of HfO₂, less this stack's.", "check_against_measurements": "This method missed its check: for six elements, differences between mean shifts were 0.32 V off, where 0.25 was allowed and predicting no change gives 0.44. That supports a large change's direction, and not its size. The other quantities are unchecked. No measured shift was compared for Lu. No measured shift was compared for V.", "limits": "There is no silicon channel, gate metal or fixed charge, and the layer was put at the interface by hand. The potentials have no explicit long-range electrostatics. PET-MAD's energies favour large dipoles more than r²SCAN's do, so it probably exaggerates differences between layers. The slab's free faces can set its gap. The melt's height is fixed by an assumed volume for each oxide, which the added thickness mostly repeats.", "note": "This is one small glass. Its step scatters from glass to glass by 0.6 to 1.2 V, depending on the layer, so only the mean of many is a prediction. A state's shares are as the DFT code divides it among the atoms, and another division would give other shares.", "zero_of_the_shifts": "The blank only adds HfO₂ to HfO₂, which should shift nothing, yet its vacuum step lies 0.26 ± 0.05 V from that of the stack with no layer, for an unknown cause. So the zero of these shifts is unsure by about that much, and those from the blank were mostly more negative than the measured ones. This layer's mean shift is negative from the blank and positive from the stack with no layer, so the calculation doesn't show which way it moves a threshold.", "threshold_shift_of_all_cells_V": {"mean": -0.132, "standard_error": 0.076, "cells": 128, "mean_from_the_stack_with_no_layer": 0.132}, "r2SCAN": {"vacuum_step_hafnia_less_silica_eV": -0.859, "slab_gap_eV": 2.541, "highest_filled_state_shares": {"Si": 0.0, "O": 0.96, "Hf": 0.04, "Lu": 0.0, "V": 0.0}, "lowest_empty_state_shares": {"Si": 0.0, "O": 0.28, "Hf": 0.04, "Lu": 0.01, "V": 0.67}, "threshold_shift_V": -1.007, "largest_force_left_eV_per_angstrom": 0.085, "dopants": {"Lu": {"effective_coordination_number": 4.87, "oxygen_bond_angstrom": 2.186, "share_of_its_oxygens_on_Si": 0.38, "share_of_its_oxygens_on_Hf": 0.5}, "V": {"effective_coordination_number": 3.78, "oxygen_bond_angstrom": 1.699, "share_of_its_oxygens_on_Si": 0.25, "share_of_its_oxygens_on_Hf": 0.5}}, "Si_O_Si_bridges": 40, "oxygens_on_one_Si": 16, "O_O_bonds": 0}, "structure_from_the_learned_potentials": {"cell_angstrom": [10.5, 10.5, 30.0], "elements": "Si O O O O Si O Si O O O O O O O O Si O O O O Si Si O Si Si Si Si O O O O O O O O O Si O O O Si Si O O O Si O Si Si Si Si O O Si O O O O O O O Si Si O O Si Si O Si O O O O O O O Hf O O O O O O Hf Hf Hf Hf Hf Hf Hf O O Hf Hf Hf Hf Hf Hf Hf Hf Hf Hf O O O O O Hf O O O Hf O O Hf O O O O O O O O O O O O O Hf O O Hf O O O O O Hf O O O O O O O Lu V O O O O V O V O O O O V O Lu O Lu O O Lu O", "tags": "000001100110010111111111100010001000000110111110011101001001010011111110221112121112121112222121111112212212211121221112221222122211222211122112111111111111111111111111", "positions_angstrom": [[9.438, 1.567, 7.585], [3.667, 6.087, 7.744], [10.252, 8.343, 5.964], [7.912, 2.169, 7.738], [0.241, 3.894, 8.866], [2.3, 8.373, 13.478], [3.543, 9.406, 13.097], [0.986, 3.529, 7.493], [6.335, 0.138, 7.499], [0.314, 5.593, 13.161], [5.401, 0.16, 11.446], [3.45, 8.221, 9.268], [4.907, 9.695, 5.608], [10.361, 0.5, 11.393], [9.073, 8.654, 8.464], [3.748, 1.054, 16.039], [7.818, 4.684, 17.06], [7.857, 0.066, 10.583], [9.381, 0.744, 15.596], [4.238, 2.668, 11.577], [3.838, 7.572, 19.602], [6.364, 6.341, 10.857], [7.837, 3.822, 11.699], [7.482, 3.978, 18.45], [10.191, 4.969, 9.92], [6.342, 1.71, 7.855], [2.511, 9.424, 8.678], [1.383, 8.343, 6.168], [2.687, 4.816, 15.15], [2.467, 2.821, 7.615], [5.47, 8.047, 7.548], [5.261, 2.635, 7.038], [7.982, 4.124, 13.306], [9.355, 0.16, 6.804], [1.267, 4.969, 6.819], [10.402, 2.577, 6.729], [9.43, 6.233, 9.205], [3.481, 10.419, 6.019], [10.253, 1.352, 8.979], [1.815, 10.331, 9.787], [5.138, 6.416, 9.818], [2.72, 5.62, 6.498], [3.983, 1.768, 14.634], [9.262, 4.088, 10.95], [6.035, 1.757, 9.452], [6.16, 6.737, 12.421], [9.095, 10.008, 11.503], [7.583, 8.795, 6.219], [6.082, 9.27, 6.684], [6.594, 1.075, 10.803], [5.018, 10.08, 12.916], [8.896, 7.683, 9.719], [2.229, 6.995, 5.734], [9.543, 8.524, 10.956], [9.071, 9.065, 6.875], [2.196, 9.582, 5.449], [6.071, 7.146, 15.095], [1.453, 8.596, 7.774], [3.56, 4.339, 5.831], [7.39, 7.399, 10.204], [3.37, 10.364, 7.66], [0.854, 9.066, 13.602], [4.518, 7.212, 8.557], [3.714, 2.834, 6.518], [6.192, 9.108, 13.401], [0.523, 3.639, 18.296], [6.713, 7.61, 13.685], [1.514, 5.81, 12.139], [1.64, 2.237, 10.822], [0.774, 1.01, 10.19], [7.207, 2.298, 11.749], [3.457, 1.497, 5.588], [0.253, 9.858, 22.524], [3.757, 2.084, 22.732], [6.714, 1.385, 16.419], [5.405, 9.419, 17.195], [5.93, 6.025, 20.472], [7.256, 0.612, 24.113], [4.125, 0.831, 19.539], [7.251, 9.857, 22.526], [2.622, 9.369, 18.317], [0.522, 6.627, 19.254], [1.252, 0.865, 20.054], [5.503, 7.018, 24.544], [6.561, 7.89, 16.879], [3.755, 0.61, 24.112], [5.027, 0.852, 17.583], [7.389, 9.891, 20.359], [9.161, 7.273, 19.018], [2.004, 8.449, 23.009], [9.004, 3.202, 23.028], [9.002, 4.576, 24.498], [2.005, 1.762, 24.548], [7.359, 4.387, 20.416], [5.504, 8.448, 23.008], [0.223, 9.762, 20.481], [8.121, 0.245, 17.304], [9.623, 9.397, 14.658], [3.86, 2.805, 20.003], [10.338, 2.248, 19.819], [3.645, 9.491, 20.258], [7.253, 5.868, 24.123], [3.753, 5.869, 24.123], [5.413, 6.294, 17.729], [9.003, 7.017, 24.544], [5.502, 9.823, 24.476], [9.129, 0.604, 20.504], [2.002, 4.576, 24.497], [5.505, 3.2, 23.029], [2.594, 5.815, 17.436], [3.66, 4.874, 19.522], [9.372, 1.649, 18.104], [0.253, 5.868, 24.122], [8.129, 9.036, 16.11], [3.752, 4.608, 22.543], [0.255, 0.612, 24.112], [9.004, 8.524, 20.798], [2.672, 2.035, 13.691], [6.796, 0.641, 18.89], [0.253, 4.61, 22.542], [5.504, 4.576, 24.497], [7.254, 4.61, 22.542], [7.629, 8.698, 18.628], [0.254, 2.087, 22.733], [9.007, 9.821, 24.477], [2.003, 7.018, 24.542], [2.591, 4.578, 12.272], [3.754, 7.332, 22.727], [0.253, 7.331, 22.725], [9.004, 8.447, 23.009], [1.926, 8.733, 20.943], [2.288, 7.216, 12.327], [2.006, 3.2, 23.029], [9.005, 1.76, 24.55], [7.254, 7.331, 22.726], [7.256, 2.086, 22.734], [8.49, 5.946, 20.155], [5.582, 3.227, 20.853], [1.607, 5.057, 19.125], [5.507, 1.761, 24.551], [2.005, 9.823, 24.477], [1.901, 3.397, 20.551], [10.251, 9.339, 18.505], [3.749, 9.857, 22.524], [1.314, 0.903, 17.087], [8.22, 6.289, 17.274], [10.47, 2.416, 16.519], [1.205, 9.781, 17.481], [2.646, 7.548, 14.886], [4.808, 3.155, 14.88], [5.558, 9.087, 20.823], [4.373, 2.905, 18.031], [4.747, 6.237, 19.357], [0.325, 6.027, 15.85], [1.982, 6.175, 15.798], [5.15, 0.922, 13.846], [0.679, 8.916, 16.142], [8.992, 3.292, 20.886], [8.72, 10.075, 13.055], [2.757, 2.858, 12.067], [0.945, 5.679, 10.636], [6.906, 2.787, 14.763], [6.821, 4.794, 10.909], [9.24, 5.597, 14.39], [6.546, 4.506, 16.051], [8.903, 3.926, 16.029], [4.443, 4.507, 16.573], [8.354, 7.489, 13.901]]}, "structure_after_r2SCAN": {"cell_angstrom": [10.5, 10.5, 30.0], "elements": "Si O O O O Si O Si O O O O O O O O Si O O O O Si Si O Si Si Si Si O O O O O O O O O Si O O O Si Si O O O Si O Si Si Si Si O O Si O O O O O O O Si Si O O Si Si O Si O O O O O O O Hf O O O O O O Hf Hf Hf Hf Hf Hf Hf O O Hf Hf Hf Hf Hf Hf Hf Hf Hf Hf O O O O O Hf O O O Hf O O Hf O O O O O O O O O O O O O Hf O O Hf O O O O O Hf O O O O O O O Lu V O O O O V O V O O O O V O Lu O Lu O O Lu O", "tags": "000001100110010111111111100010001000000110111110011101001001010011111110221112121112121112222121111112212212211121221112221222122211222211122112111111111111111111111111", "positions_angstrom": [[9.438, 1.567, 7.585], [3.667, 6.087, 7.744], [10.252, 8.343, 5.964], [7.912, 2.169, 7.738], [0.241, 3.894, 8.866], [2.244, 8.417, 13.457], [3.496, 9.44, 13.07], [0.986, 3.529, 7.493], [6.335, 0.138, 7.499], [0.311, 5.568, 13.171], [5.384, 0.174, 11.423], [3.45, 8.221, 9.268], [4.907, 9.695, 5.608], [10.354, 0.51, 11.385], [9.073, 8.654, 8.464], [3.654, 1.092, 15.986], [7.695, 4.769, 17.03], [7.848, 0.072, 10.546], [9.287, 0.829, 15.543], [4.236, 2.683, 11.535], [3.672, 7.651, 19.58], [6.352, 6.344, 10.851], [7.826, 3.822, 11.68], [7.378, 4.062, 18.422], [10.186, 4.967, 9.915], [6.342, 1.71, 7.855], [2.511, 9.424, 8.678], [1.383, 8.343, 6.168], [2.531, 4.855, 15.173], [2.467, 2.821, 7.615], [5.47, 8.047, 7.548], [5.261, 2.635, 7.038], [7.955, 4.142, 13.281], [9.355, 0.16, 6.804], [1.267, 4.969, 6.819], [10.402, 2.577, 6.729], [9.43, 6.233, 9.205], [3.481, 10.419, 6.019], [10.253, 1.352, 8.979], [1.815, 10.336, 9.785], [5.134, 6.415, 9.811], [2.72, 5.62, 6.498], [3.918, 1.799, 14.587], [9.251, 4.081, 10.934], [6.018, 1.76, 9.441], [6.119, 6.748, 12.406], [9.082, 10.024, 11.48], [7.583, 8.795, 6.219], [6.082, 9.27, 6.684], [6.586, 1.076, 10.785], [4.974, 10.108, 12.89], [8.892, 7.682, 9.717], [2.229, 6.995, 5.734], [9.531, 8.532, 10.953], [9.071, 9.065, 6.875], [2.196, 9.582, 5.449], [6.023, 7.195, 15.061], [1.453, 8.596, 7.774], [3.56, 4.339, 5.831], [7.389, 7.395, 10.208], [3.37, 10.364, 7.66], [0.8, 9.115, 13.575], [4.518, 7.212, 8.557], [3.714, 2.834, 6.518], [6.152, 9.141, 13.371], [0.394, 3.745, 18.262], [6.67, 7.644, 13.653], [1.503, 5.813, 12.141], [1.627, 2.265, 10.792], [0.774, 1.013, 10.185], [7.201, 2.302, 11.72], [3.457, 1.497, 5.588], [0.116, 9.976, 22.484], [3.62, 2.202, 22.692], [6.601, 1.448, 16.377], [5.313, 9.497, 17.154], [5.765, 6.108, 20.416], [7.119, 0.73, 24.072], [4.031, 0.913, 19.524], [7.114, 9.976, 22.485], [2.551, 9.501, 18.266], [0.378, 6.707, 19.249], [1.115, 0.97, 19.974], [5.366, 7.137, 24.503], [6.458, 7.963, 16.845], [3.618, 0.728, 24.071], [4.919, 0.92, 17.561], [7.265, 9.98, 20.319], [9.03, 7.36, 18.987], [1.867, 8.567, 22.968], [8.867, 3.32, 22.988], [8.865, 4.694, 24.457], [1.868, 1.88, 24.508], [7.214, 4.489, 20.381], [5.367, 8.567, 22.968], [0.098, 9.872, 20.443], [8.016, 0.314, 17.263], [9.56, 9.47, 14.644], [3.729, 2.88, 19.964], [10.184, 2.344, 19.783], [3.527, 9.577, 20.232], [7.116, 5.986, 24.082], [3.616, 5.987, 24.082], [5.28, 6.381, 17.678], [8.866, 7.136, 24.503], [5.365, 9.941, 24.435], [8.995, 0.71, 20.465], [1.865, 4.694, 24.457], [5.368, 3.318, 22.989], [2.466, 5.928, 17.429], [3.534, 4.935, 19.465], [9.25, 1.739, 18.056], [0.116, 5.986, 24.081], [8.048, 9.103, 16.067], [3.615, 4.726, 22.503], [0.118, 0.73, 24.071], [8.88, 8.631, 20.751], [2.628, 2.046, 13.61], [6.685, 0.716, 18.839], [0.116, 4.728, 22.502], [5.366, 4.695, 24.456], [7.117, 4.728, 22.502], [7.518, 8.795, 18.572], [0.117, 2.205, 22.692], [8.87, 9.939, 24.436], [1.866, 7.136, 24.501], [2.608, 4.603, 12.261], [3.617, 7.45, 22.686], [0.116, 7.45, 22.684], [8.867, 8.565, 22.968], [1.796, 8.85, 20.902], [2.241, 7.24, 12.326], [1.869, 3.319, 22.988], [8.868, 1.879, 24.51], [7.116, 7.449, 22.685], [7.119, 2.204, 22.694], [8.31, 6.071, 20.125], [5.446, 3.32, 20.804], [1.471, 5.146, 19.12], [5.37, 1.879, 24.51], [1.868, 9.941, 24.436], [1.766, 3.494, 20.533], [10.16, 9.436, 18.46], [3.612, 9.975, 22.483], [1.22, 1.029, 17.059], [8.099, 6.366, 17.245], [10.354, 2.515, 16.483], [1.116, 9.902, 17.454], [2.586, 7.603, 14.876], [4.704, 3.204, 14.837], [5.438, 9.167, 20.778], [4.249, 2.964, 17.987], [4.588, 6.322, 19.298], [0.202, 6.176, 15.839], [1.868, 6.258, 15.792], [5.1, 0.956, 13.817], [0.622, 9.034, 16.105], [8.851, 3.408, 20.845], [8.672, 10.118, 13.022], [2.752, 2.888, 12.015], [0.932, 5.674, 10.642], [6.813, 2.844, 14.741], [6.808, 4.798, 10.898], [9.19, 5.646, 14.357], [6.42, 4.557, 16.033], [8.791, 4.03, 16.001], [4.316, 4.563, 16.537], [8.308, 7.529, 13.85]]}, "run_times": ["melt and quench of 2 cells with the learned potential PET-MAD, 64 runs (168 atoms): 2,407 to 5,410 s each on 4 vCPUs (AMD EPYC, Intel Xeon).", "r²SCAN relaxation, 128 runs (168 atoms): 108 to 1,601 s each on 16 vCPUs (AMD EPYC, Intel Xeon).", "HSE06 single point, 4 runs (168 atoms): 664 to 1,218 s each on 16 vCPUs (AMD EPYC, Intel Xeon)."]}